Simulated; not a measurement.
{"series": "Scattering at the faces of NiAl (CsCl type), with a thin quenched layer of Ru", "what_changes": "the face", "about": "These values are gathered from the members' own records, and the series may have further members that aren't given here. A pair of members is compared in the methods that have both. The methods disagree on it if two put it in opposite orders, each by more than any stated margin, and it's otherwise too close to tell if one is within that margin. Signs are counted likewise. A percentage is null where the mean size is within the margin. Agreement between methods doesn't show that they're right.", "quantities": [{"quantity": "drift_lost", "methods_and_checks": ["Plane-wave PAW DFT in the DFT code gave the probabilities with which the face reflects each Bloch state at the Fermi level of a half-infinite crystal into each other one. Boltzmann's equation then gave what that costs a current along the face, with the crystal's own band velocities and one mean free path for all states. Nothing is fitted. Structures were relaxed in r²SCAN (with rVV10 under a sheet), in cells about 1 nm wide, but for steps and ordered layers. A learned potential first relaxed any defects and roughness, and annealed or melted any cover that was laid at random, which may have ordered. All methods share those structures. Faces and their endings were chosen by their geometry, and not by their energies. drift_lost is 0 for a face that keeps every electron's velocity along it, and 1 for a diffuse one, and it passes 1 where electrons are turned back. One minus it is the specularity that gives a thick film the same resistivity under Fuchs' boundary condition on this crystal's own Fermi surface. That isn't the one that the free-electron formula would fit, nor the share that keeps its wavevector. The added resistivity times the thickness is for one such face on a film that is much thicker than the mean free path, and doesn't depend on that path. Both are means over the current's directions in the face, unless one is named. A point defect's cross-section is the rise in drift_lost over the flat bare face's, times the area for each defect. The atoms are frozen. Left out are roughness on scales beyond the cell, any conduction by surface states or by a covering layer itself, collisions while an electron lingers at the face, and a thin film's own quantised bands. This method missed its lab check. The main method differed from 14 measured rises in resistivity of thin single-crystal films, of 6 elemental metals, by a factor of 1.8 on average (all too low), with a guessed roughness or cover and the other face diffuse. In the one magnet it was over fourfold too low. It differed from 12 measured effects of covering or roughening a face by a factor of 2.0 on average, and on differences between one metal's covers did hardly better than predicting none. Nearly all of those measurements are from one laboratory. No compound has a firm check. Earlier calculations of scattering at faces missed too. For adsorbates in eight small cells, a cutoff of 570 eV, a thicker slab and a denser self-consistent mesh each moved drift_lost by at most 1.5%, four times the summed k-points by at most 3% (but one bare face's by 7%), and a deeper and finer relaxation by at most 6%. Cells 1.5 times as wide moved it by at most 3% for four rough faces and by +13% for an oxidised one, and raised four lone adsorbates' cross-sections by 0 to 23%. A smearing of 0.2 eV can itself change a face's reflections. Quantum wave packets, in tight-binding models fitted to DFT, were run on wide unrelaxed films 4 to 10 nm thick, with a lifetime of 15 fs. Their rise over the bulk's resistivity was the following multiple of this model's for the same finite film: 1.07 to 1.4 for rough Cu(111) and Cu(100), 1.4 to 1.6 for rough Rh(111), 1.6 to 2.4 for rough Mo(100), 0.8 to 0.9 for flat Cu(111), 1.2 to 1.3 for flat Rh(111), and 1.6 to 1.9 for flat Mo(100). On flat Cu(100) they gave a rise of 2 to 4%, where this model gives under 0.5%."], "members": [{"member": "NiAl(100), ending in Al"}, {"member": "NiAl(110)", "note": "So thin a metal can crystallise as it cools, and its scattering then hangs on how its count of atoms fits the cell. Here each sample formed planes, of 8+8+8+8 atoms. The two samples have the same energy within 5 meV, and are probably one ordered structure, so their mean isn't one over disorder.", "r²SCAN": 0.544, "PBEsol": 0.512, "LAK": 0.548}]}, {"quantity": "one face's added resistivity times the film's thickness, in µΩ cm nm", "methods_and_checks": ["Plane-wave PAW DFT in the DFT code gave the probabilities with which the face reflects each Bloch state at the Fermi level of a half-infinite crystal into each other one. Boltzmann's equation then gave what that costs a current along the face, with the crystal's own band velocities and one mean free path for all states. Nothing is fitted. Structures were relaxed in r²SCAN (with rVV10 under a sheet), in cells about 1 nm wide, but for steps and ordered layers. A learned potential first relaxed any defects and roughness, and annealed or melted any cover that was laid at random, which may have ordered. All methods share those structures. Faces and their endings were chosen by their geometry, and not by their energies. drift_lost is 0 for a face that keeps every electron's velocity along it, and 1 for a diffuse one, and it passes 1 where electrons are turned back. One minus it is the specularity that gives a thick film the same resistivity under Fuchs' boundary condition on this crystal's own Fermi surface. That isn't the one that the free-electron formula would fit, nor the share that keeps its wavevector. The added resistivity times the thickness is for one such face on a film that is much thicker than the mean free path, and doesn't depend on that path. Both are means over the current's directions in the face, unless one is named. A point defect's cross-section is the rise in drift_lost over the flat bare face's, times the area for each defect. The atoms are frozen. Left out are roughness on scales beyond the cell, any conduction by surface states or by a covering layer itself, collisions while an electron lingers at the face, and a thin film's own quantised bands. This method missed its lab check. The main method differed from 14 measured rises in resistivity of thin single-crystal films, of 6 elemental metals, by a factor of 1.8 on average (all too low), with a guessed roughness or cover and the other face diffuse. In the one magnet it was over fourfold too low. It differed from 12 measured effects of covering or roughening a face by a factor of 2.0 on average, and on differences between one metal's covers did hardly better than predicting none. Nearly all of those measurements are from one laboratory. No compound has a firm check. Earlier calculations of scattering at faces missed too. For adsorbates in eight small cells, a cutoff of 570 eV, a thicker slab and a denser self-consistent mesh each moved drift_lost by at most 1.5%, four times the summed k-points by at most 3% (but one bare face's by 7%), and a deeper and finer relaxation by at most 6%. Cells 1.5 times as wide moved it by at most 3% for four rough faces and by +13% for an oxidised one, and raised four lone adsorbates' cross-sections by 0 to 23%. A smearing of 0.2 eV can itself change a face's reflections. Quantum wave packets, in tight-binding models fitted to DFT, were run on wide unrelaxed films 4 to 10 nm thick, with a lifetime of 15 fs. Their rise over the bulk's resistivity was the following multiple of this model's for the same finite film: 1.07 to 1.4 for rough Cu(111) and Cu(100), 1.4 to 1.6 for rough Rh(111), 1.6 to 2.4 for rough Mo(100), 0.8 to 0.9 for flat Cu(111), 1.2 to 1.3 for flat Rh(111), and 1.6 to 1.9 for flat Mo(100). On flat Cu(100) they gave a rise of 2 to 4%, where this model gives under 0.5%."], "members": [{"member": "NiAl(100), ending in Al"}, {"member": "NiAl(110)", "note": "So thin a metal can crystallise as it cools, and its scattering then hangs on how its count of atoms fits the cell. Here each sample formed planes, of 8+8+8+8 atoms. The two samples have the same energy within 5 meV, and are probably one ordered structure, so their mean isn't one over disorder.", "r²SCAN": 7.53, "PBEsol": 7.05, "LAK": 7.63}]}]}